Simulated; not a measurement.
{"material": "amorphous SiO₂/largely crystalline HfO₂ with an oxide layer of 50% Al and 50% B", "family": "dipole layers between amorphous silica and largely crystalline hafnia", "design": {"dopant": "Al", "codopant": "B", "share": 50}, "added_cations_1e14_per_cm2": {"Al": 3.63, "B": 3.63}, "method": "Learned potentials made this structure. NEP89 quenched the two films, and PET-MAD relaxed them, and then, with every mass set to 25 u, melted the middle of the stack at 5000 K, held it at 3200 K for 4.5 ps, cooled it to 1400 K in 9 ps and then to 100 K, and relaxed it. r²SCAN at 500 eV (PAW, Γ point, dipole correction) then relaxed it for up to 12 steps, towards 0.12 eV/Å. Atoms tagged 0 stayed where the potentials put them, and those tagged 2 moved as one body. The undoped stacks' and crystalline oxides' values were calculated beforehand in the DFT code, with the same PAW files. A threshold shift is the vacuum step of a blank, which is the same stack with a layer of HfO₂, less this stack's.", "check_against_measurements": "This method missed its check: for six elements, differences between mean shifts were 0.32 V off, where 0.25 was allowed and predicting no change gives 0.44. That supports a large change's direction, and not its size. The other quantities are unchecked. Measured with Al alone, in other stacks: +40 mV for each 10¹⁴/cm² (Suarez-Segovia et al., IEEE Electron Device Letters), and +0.12 V for 0.56 nm of its oxide (Zheng et al., IEEE Transactions on Electron Devices, 2022). No measured shift was compared for B.", "limits": "There is no silicon channel, gate metal or fixed charge, and the layer was put at the interface by hand. The potentials have no explicit long-range electrostatics. PET-MAD's energies favour large dipoles more than r²SCAN's do, so it probably exaggerates differences between layers. The slab's free faces can set its gap. The melt's height is fixed by an assumed volume for each oxide, which the added thickness mostly repeats.", "note": "This is one small glass. Its step scatters from glass to glass by 0.6 to 1.2 V, depending on the layer, so only the mean of many is a prediction. A state's shares are as the DFT code divides it among the atoms, and another division would give other shares.", "zero_of_the_shifts": "The blank only adds HfO₂ to HfO₂, which should shift nothing, yet its vacuum step lies 0.26 ± 0.05 V from that of the stack with no layer, for an unknown cause. So the zero of these shifts is unsure by about that much, and those from the blank were mostly more negative than the measured ones.", "threshold_shift_of_all_cells_V": {"mean": 0.003, "standard_error": 0.094, "cells": 128, "mean_from_the_stack_with_no_layer": 0.268}, "r2SCAN": {"vacuum_step_hafnia_less_silica_eV": -1.428, "slab_gap_eV": 4.262, "highest_filled_state_shares": {"O": 0.96, "Si": 0.0, "Hf": 0.04, "B": 0.0, "Al": 0.0}, "lowest_empty_state_shares": {"O": 0.42, "Si": 0.0, "Hf": 0.58, "B": 0.0, "Al": 0.0}, "threshold_shift_V": 0.462, "largest_force_left_eV_per_angstrom": 0.048, "dopants": {"Al": {"effective_coordination_number": 4.57, "oxygen_bond_angstrom": 1.838, "share_of_its_oxygens_on_Si": 0.25, "share_of_its_oxygens_on_Hf": 0.69}, "B": {"effective_coordination_number": 2.97, "oxygen_bond_angstrom": 1.37, "share_of_its_oxygens_on_Si": 0.36, "share_of_its_oxygens_on_Hf": 0.36}}, "Si_O_Si_bridges": 43, "oxygens_on_one_Si": 10, "O_O_bonds": 0}, "HSE06_on_that_structure": {"vacuum_step_hafnia_less_silica_eV": -1.549, "slab_gap_eV": 5.352}, "structure_from_the_learned_potentials": {"cell_angstrom": [10.5, 10.5, 29.0], "elements": "O Si Si Si O O O Si O O O O O O O Si O O Si Si O O Si O O Si O O Si O Si O Si O Si O O O Si O O O O O Si Si O O O Si O O O O Si O O Si O O O O O Si O Si O Si Si Si O O O O Hf O O O Hf Hf O Hf O Hf Hf O O Hf O O O O Hf O O O O Hf Hf O O O Hf O O Hf O O O O Hf O Hf Hf O O Hf Hf Hf O O O O O O O O O Hf O O Hf Hf Hf Hf O O O O Hf O O O O O O B O O O O Al Al O B B O O O Al B Al O O", "tags": "00010101100101010011101101110001011110000001000010010101011110101100010112121211111222221212111212222222112122211212121121221211112122121122211111111111111111111111", "positions_angstrom": [[7.743, 0.365, 5.792], [9.655, 6.299, 8.41], [7.18, 1.645, 6.667], [8.168, 7.335, 10.993], [1.966, 5.513, 5.994], [2.782, 4.043, 9.909], [10.245, 7.582, 7.625], [2.576, 9.44, 10.507], [2.434, 0.505, 10.935], [6.762, 8.245, 5.597], [7.498, 1.3, 8.245], [10.321, 0.326, 10.877], [8.402, 5.485, 7.76], [5.852, 10.18, 12.57], [0.429, 5.288, 8.332], [9.094, 0.256, 13.95], [3.124, 0.401, 7.018], [3.268, 7.054, 7.756], [10.413, 9.403, 11.635], [2.258, 3.69, 11.382], [6.653, 7.808, 10.642], [9.973, 4.476, 6.04], [5.068, 7.687, 11.046], [4.901, 7.805, 12.705], [5.882, 6.712, 7.584], [8.336, 4.897, 12.835], [9.067, 8.62, 11.328], [7.258, 10.394, 10.372], [1.796, 0.036, 7.888], [5.55, 1.588, 6.467], [4.544, 6.226, 8.342], [1.343, 8.686, 11.31], [3.195, 3.532, 8.434], [9.065, 6.622, 9.856], [0.668, 5.232, 13.363], [9.949, 1.165, 14.957], [1.063, 4.462, 14.816], [1.057, 1.199, 8.782], [6.973, 10.341, 8.794], [4.412, 6.795, 5.458], [4.245, 4.676, 7.96], [9.366, 8.758, 5.606], [4.045, 2.17, 8.543], [8.057, 6.395, 12.279], [7.913, 9.271, 6.186], [8.308, 4.665, 6.363], [7.144, 5.593, 5.559], [2.264, 9.379, 8.933], [3.384, 2.941, 12.256], [2.872, 6.86, 6.178], [5.365, 10.351, 8.436], [4.621, 6.489, 9.983], [7.734, 9.245, 7.835], [4.067, 8.911, 10.672], [6.051, 6.814, 5.973], [0.998, 2.686, 11.107], [7.751, 3.126, 6.337], [6.891, 0.605, 11.79], [10.257, 9.72, 13.24], [1.527, 9.599, 15.062], [7.957, 4.876, 14.371], [1.903, 3.441, 7.422], [8.559, 7.403, 15.662], [0.908, 4.65, 6.9], [9.894, 4.5, 12.705], [5.001, 9.252, 13.585], [0.64, 10.018, 6.917], [0.274, 8.526, 6.426], [4.538, 0.976, 7.585], [1.068, 1.245, 10.413], [1.712, 7.989, 5.788], [8.192, 0.882, 12.765], [6.266, 7.188, 16.547], [2.212, 5.737, 21.721], [5.654, 3.805, 18.019], [10.185, 2.242, 21.514], [3.968, 7.351, 19.733], [2.212, 9.237, 21.724], [2.436, 2.223, 18.647], [2.674, 5.783, 19.561], [9.47, 5.065, 17.023], [9.182, 5.53, 18.986], [6.728, 0.406, 19.897], [3.678, 9.236, 23.121], [6.342, 0.493, 22.019], [7.458, 2.244, 21.722], [4.93, 5.742, 21.537], [6.342, 7.491, 22.02], [0.982, 5.769, 18.374], [4.973, 0.49, 23.494], [0.688, 1.253, 17.698], [7.788, 3.993, 23.538], [8.098, 9.224, 19.349], [6.91, 2.05, 17.928], [0.837, 6.909, 16.207], [7.455, 9.242, 21.724], [7.268, 9.544, 17.588], [3.678, 2.236, 23.121], [8.935, 2.241, 23.102], [10.227, 7.491, 23.469], [7.787, 0.494, 23.537], [10.183, 5.74, 21.514], [3.677, 5.736, 23.119], [4.93, 9.242, 21.538], [6.771, 7.779, 19.87], [0.685, 7.957, 17.933], [2.53, 7.486, 23.538], [4.283, 2.303, 17.753], [2.53, 3.986, 23.537], [4.973, 7.488, 23.495], [1.098, 0.486, 22.002], [4.825, 9.125, 18.259], [10.254, 8.176, 14.924], [1.098, 3.986, 21.999], [1.862, 3.553, 16.983], [2.53, 0.486, 23.542], [7.627, 5.616, 16.133], [8.935, 5.74, 23.102], [7.992, 2.271, 19.609], [2.207, 3.806, 19.809], [10.228, 3.988, 23.47], [9.381, 7.694, 18.951], [10.225, 0.491, 23.47], [4.973, 3.99, 23.496], [1.526, 7.602, 19.923], [4.931, 2.243, 21.538], [3.763, 0.662, 19.439], [5.736, 9.152, 14.987], [3.18, 9.189, 19.631], [9.355, 3.648, 19.415], [2.213, 2.235, 21.724], [5.571, 7.138, 18.408], [1.097, 7.487, 22.0], [8.934, 9.24, 23.102], [5.478, 0.525, 18.295], [7.457, 5.742, 21.722], [5.484, 3.734, 13.011], [6.535, 3.665, 19.906], [7.788, 7.491, 23.536], [6.342, 3.992, 22.02], [10.183, 9.241, 21.514], [1.183, 0.687, 19.83], [0.332, 6.784, 13.619], [4.333, 5.361, 18.37], [7.541, 3.854, 11.895], [6.16, 4.303, 16.283], [0.178, 0.766, 18.906], [6.172, 2.013, 11.496], [10.277, 9.35, 16.765], [9.348, 0.534, 19.173], [1.837, 4.991, 12.259], [0.586, 0.368, 16.081], [7.19, 8.688, 15.883], [2.195, 1.241, 15.274], [4.187, 3.388, 13.291], [6.371, 3.21, 12.127], [3.582, 10.085, 13.902], [8.371, 9.607, 14.802], [7.284, 5.624, 18.355], [0.757, 5.08, 16.617], [2.52, 10.445, 14.666], [2.262, 3.075, 15.308], [2.162, 9.226, 17.984], [3.718, 3.514, 14.539]]}, "structure_after_r2SCAN": {"cell_angstrom": [10.5, 10.5, 29.0], "elements": "O Si Si Si O O O Si O O O O O O O Si O O Si Si O O Si O O Si O O Si O Si O Si O Si O O O Si O O O O O Si Si O O O Si O O O O Si O O Si O O O O O Si O Si O Si Si Si O O O O Hf O O O Hf Hf O Hf O Hf Hf O O Hf O O O O Hf O O O O Hf Hf O O O Hf O O Hf O O O O Hf O Hf Hf O O Hf Hf Hf O O O O O O O O O Hf O O Hf Hf Hf Hf O O O O Hf O O O O O O B O O O O Al Al O B B O O O Al B Al O O", "tags": "00010101100101010011101101110001011110000001000010010101011110101100010112121211111222221212111212222222112122211212121121221211112122121122211111111111111111111111", "positions_angstrom": [[7.743, 0.365, 5.792], [9.655, 6.299, 8.41], [7.18, 1.645, 6.667], [8.198, 7.211, 11.033], [1.966, 5.513, 5.994], [2.766, 4.009, 9.906], [10.245, 7.582, 7.625], [2.607, 9.329, 10.497], [2.45, 0.381, 10.954], [6.762, 8.245, 5.597], [7.498, 1.3, 8.245], [10.357, 0.175, 10.888], [8.402, 5.485, 7.76], [5.919, 9.864, 12.614], [0.429, 5.288, 8.332], [9.126, -0.17, 14.006], [3.124, 0.401, 7.018], [3.268, 7.054, 7.756], [10.462, 9.246, 11.64], [2.353, 3.508, 11.362], [6.68, 7.665, 10.702], [9.973, 4.476, 6.04], [5.087, 7.55, 11.049], [4.905, 7.528, 12.691], [5.882, 6.712, 7.584], [8.425, 4.65, 12.689], [9.075, 8.5, 11.402], [7.268, 10.269, 10.369], [1.796, 0.036, 7.888], [5.55, 1.588, 6.467], [4.544, 6.226, 8.342], [1.378, 8.529, 11.263], [3.195, 3.532, 8.434], [9.098, 6.574, 9.867], [0.732, 4.862, 13.335], [9.903, 0.688, 15.113], [1.092, 3.982, 14.736], [1.057, 1.199, 8.782], [6.973, 10.341, 8.794], [4.412, 6.795, 5.458], [4.245, 4.676, 7.96], [9.366, 8.758, 5.606], [4.045, 2.17, 8.543], [8.15, 6.192, 12.265], [7.913, 9.271, 6.186], [8.308, 4.665, 6.363], [7.144, 5.593, 5.559], [2.264, 9.379, 8.933], [3.53, 2.722, 12.115], [2.872, 6.86, 6.178], [5.365, 10.351, 8.436], [4.631, 6.398, 9.974], [7.734, 9.245, 7.835], [4.095, 8.791, 10.685], [6.051, 6.814, 5.973], [1.061, 2.543, 11.139], [7.751, 3.126, 6.337], [6.936, 0.341, 11.861], [10.385, 9.474, 13.258], [1.606, 9.122, 15.087], [8.07, 4.494, 14.223], [1.903, 3.441, 7.422], [8.675, 6.884, 15.688], [0.908, 4.65, 6.9], [9.976, 4.23, 12.543], [5.074, 8.913, 13.619], [0.64, 10.018, 6.917], [0.274, 8.526, 6.426], [4.538, 0.976, 7.585], [1.086, 1.12, 10.417], [1.712, 7.989, 5.788], [8.231, 0.533, 12.86], [6.337, 6.579, 16.426], [2.414, 5.052, 21.626], [5.827, 3.143, 17.903], [10.388, 1.557, 21.419], [4.131, 6.662, 19.656], [2.415, 8.553, 21.628], [2.611, 1.574, 18.559], [2.824, 5.114, 19.443], [9.569, 4.47, 16.929], [9.3, 4.878, 18.893], [6.875, -0.266, 19.8], [3.881, 8.552, 23.026], [6.545, -0.191, 21.924], [7.661, 1.56, 21.627], [5.133, 5.058, 21.442], [6.545, 6.806, 21.924], [1.092, 5.147, 18.303], [5.176, -0.194, 23.399], [0.81, 0.701, 17.698], [7.991, 3.309, 23.443], [8.242, 8.565, 19.267], [7.061, 1.379, 17.836], [0.919, 6.369, 16.161], [7.658, 8.558, 21.629], [7.401, 8.919, 17.518], [3.881, 1.551, 23.026], [9.138, 1.557, 23.007], [10.43, 6.807, 23.374], [7.99, -0.19, 23.442], [10.386, 5.056, 21.419], [3.88, 5.052, 23.024], [5.133, 8.557, 21.443], [6.918, 7.122, 19.775], [0.815, 7.351, 17.901], [2.733, 6.801, 23.442], [4.421, 1.662, 17.626], [2.733, 3.302, 23.442], [5.176, 6.803, 23.399], [1.301, -0.198, 21.907], [4.985, 8.453, 18.198], [10.33, 7.728, 14.934], [1.301, 3.302, 21.904], [1.965, 3.023, 16.898], [2.732, -0.199, 23.447], [7.739, 5.051, 16.038], [9.138, 5.056, 23.006], [8.142, 1.602, 19.509], [2.371, 3.142, 19.721], [10.431, 3.304, 23.375], [9.514, 7.026, 18.906], [10.428, -0.194, 23.374], [5.176, 3.305, 23.4], [1.705, 6.942, 19.837], [5.134, 1.559, 21.443], [3.932, 0.011, 19.329], [5.824, 8.727, 15.008], [3.36, 8.521, 19.542], [9.489, 2.998, 19.315], [2.416, 1.55, 21.628], [5.71, 6.462, 18.323], [1.3, 6.803, 21.904], [9.137, 8.556, 23.007], [5.635, -0.142, 18.176], [7.66, 5.057, 21.627], [5.543, 3.581, 12.978], [6.706, 2.999, 19.807], [7.991, 6.806, 23.441], [6.545, 3.308, 21.925], [10.386, 8.556, 21.419], [1.37, -0.011, 19.758], [0.39, 6.405, 13.605], [4.475, 4.68, 18.253], [7.558, 3.678, 11.735], [6.389, 3.612, 16.177], [0.332, 0.13, 18.887], [6.223, 1.757, 11.646], [10.379, 8.818, 16.816], [9.511, -0.124, 19.153], [1.982, 4.747, 12.324], [0.623, -0.134, 16.103], [7.279, 8.112, 15.83], [2.199, 0.786, 15.228], [4.273, 3.104, 13.216], [6.428, 3.018, 12.116], [3.654, 9.709, 13.939], [8.459, 9.048, 14.722], [7.382, 4.993, 18.262], [0.848, 4.53, 16.546], [2.562, 10.006, 14.677], [2.324, 2.6, 15.221], [2.334, 8.571, 17.905], [3.776, 3.039, 14.456]]}, "run_times": ["melt and quench of 2 cells with the learned potential PET-MAD, 64 runs (164 atoms): 2,103 to 6,297 s each on 4 vCPUs (AMD EPYC, Intel Xeon).", "r²SCAN relaxation, 128 runs (164 atoms): 118 to 925 s each on 16 vCPUs (AMD EPYC, Intel Xeon).", "HSE06 single point, 4 runs (164 atoms): 369 to 558 s each on 16 vCPUs (AMD EPYC)."]}